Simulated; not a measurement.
{"material": "amorphous Ta₇₁Hf₂₁Nb₈ oxide", "family": "optical oxide films and glasses", "design": {"base": "Ta", "second": "Hf", "second_percent": 21, "third": "Nb", "third_percent": 8, "fourth": null, "fourth_percent": 0}, "nominal_atomic_percent": {"Hf": 6.19, "Nb": 2.36, "O": 70.54, "Ta": 20.91}, "method": "One cell of this glass, which learned potentials quenched from the melt and DFT then relaxed. One cell's values scatter about the glass's. Springs kept the hot anions from pairing. So fast a quench leaves more disorder than a real glass has, and the composition may really crystallise or unmix. VASP then calculated the cells in r²SCAN+rVV10 at one k-point, without spin. A cell counts as relaxed if no force is over 0.15 eV/Å. A learned potential proposes how the ions follow a strain or a field, and directions in which it slides are pinned. That can leave one cell's modulus a fifth too high. The moduli are Voigt's averages, an upper bound. Neighbours are counted within 1.32 times the cation's usual distance to its three nearest anions, and their means are over the cations. The mean bond length averages each kind of bond's median. The formation energy is from the elements' crystals and molecules, whose runs had their own cutoff and k-meshes, with no correction. The electrons' responses are plain r²SCAN's. The spectrum is of independent electrons on a finer mesh, with the empty bands raised by HSE06's shift. Tauc's line is fitted where α is 30,000 to 200,000 per cm, and no gap is given where it ends well below the cells' lowest transitions. The index is at 633 nm, from ε∞ in a finite field, with that spectrum's dispersion.", "check_against_measurements": {"summary": "Against measurements on dense films and bulk glasses of oxides and oxynitrides, this method's mean error, and its root-mean-square error in a change, were: density 1% low and 5% (45 cases); Young's modulus 18% low and 21% (29 cases); index 1% high and 3% (34 cases); dielectric constant κ 3% low and 37% (76 cases); Tauc gap 13% low and 23% (31 cases, and 1 with no value). Over amorphous materials of all sorts, they were 1% high and 2% for 50 bond lengths, and 1% high and 13% for 53 coordination numbers. No formation energy or thermal conductivity was compared.", "properties": {"density": {"bar": "met", "least_change_taken_as_resolved": "12%"}, "Young's modulus": {"bar": "missed, with an error in a change of 21% (23% among films), against a bar of 11% and 64% for predicting no change", "least_change_taken_as_resolved": "26%"}, "refractive index": {"bar": "missed, with an error in a change of 4.1% among films, against a bar of 3.5% and 19% for predicting no change", "least_change_taken_as_resolved": "7%"}, "dielectric constant κ": {"bar": "missed, with an error in a change of 37% (45% among films), against a bar of 15% and 90% for predicting no change", "least_change_taken_as_resolved": "57%"}, "Tauc gap": {"bar": "missed, with an error in a change of 23%, against a bar of 9% and 39% for predicting no change", "least_change_taken_as_resolved": "26%"}, "mean bond length": {"bar": "missed, with an error in a change of 2.7% among films, against a bar of 2% and 22% for predicting no change", "least_change_taken_as_resolved": "4%"}, "mean coordination number": {"bar": "missed, with an error in a change of 13% (15% among films), against a bar of 10% and 69% for predicting no change", "least_change_taken_as_resolved": "17%"}}}, "atoms_in_the_cell": {"Hf": 6, "Nb": 3, "O": 72, "Ta": 21}, "density_g_per_cm3": 7.605, "youngs_modulus_gpa": 110.362, "mean_coordination": 5.8, "mean_bond_length_angstrom": 1.987, "formation_energy_ev_per_atom": -3.14, "bulk_modulus_gpa": 79.749, "shear_modulus_gpa": 43.472, "failures": [], "structure_from_the_learned_potential": {"cubic_cell_side_angstrom": 11.233, "positions_angstrom": {"Hf": [[2.958, 10.851, 8.456], [2.852, 9.765, 2.577], [5.576, 8.923, 8.577], [0.488, 6.339, 9.668], [5.908, 8.812, 3.889], [9.785, 1.78, 7.06]], "Nb": [[2.166, 3.114, 8.698], [10.085, 6.904, 6.854], [4.925, 4.171, 10.902]], "O": [[1.498, 10.27, 3.99], [6.349, 10.473, 5.009], [3.515, 5.903, 6.204], [8.298, 1.613, 1.232], [8.321, 0.308, 6.826], [4.535, 5.327, 3.431], [11.116, 3.946, 2.216], [1.339, 9.621, 1.219], [0.66, 6.459, 7.616], [3.791, 8.846, 4.299], [11.065, 7.799, 2.256], [6.919, 4.84, 9.605], [1.446, 1.788, 4.687], [10.716, 5.823, 0.212], [10.363, 7.915, 5.299], [10.716, 1.302, 2.695], [6.226, 2.022, 3.531], [7.171, 9.363, 7.369], [10.764, 0.476, 5.907], [7.883, 8.305, 4.088], [9.69, 5.951, 8.969], [1.759, 7.271, 5.301], [4.981, 10.381, 2.758], [3.941, 3.667, 9.212], [6.989, 11.213, 9.096], [7.045, 4.845, 4.589], [10.081, 10.15, 3.708], [10.528, 10.893, 11.139], [9.757, 8.602, 7.737], [8.351, 9.124, 10.004], [0.134, 2.172, 8.303], [3.63, 8.301, 1.319], [6.675, 10.423, 0.421], [8.599, 5.986, 6.251], [4.365, 0.233, 9.988], [6.053, 1.882, 7.048], [6.112, 2.53, 9.968], [6.336, 8.154, 2.022], [3.667, 9.122, 9.558], [3.516, 3.922, 0.84], [8.009, 6.742, 0.199], [8.639, 3.542, 2.962], [1.837, 5.818, 1.987], [1.232, 4.409, 9.556], [9.029, 8.95, 1.489], [6.251, 4.123, 1.091], [3.482, 2.696, 3.187], [5.438, 7.213, 5.131], [4.679, 7.682, 7.507], [2.971, 0.441, 2.045], [2.925, 1.382, 7.261], [8.398, 3.006, 8.089], [5.849, 8.147, 10.426], [2.671, 9.385, 6.96], [9.801, 0.335, 8.755], [11.136, 2.127, 11.215], [1.112, 10.527, 9.12], [2.094, 1.503, 9.728], [4.126, 0.8, 4.8], [1.912, 4.565, 4.253], [11.093, 8.171, 10.393], [9.39, 3.12, 5.553], [9.015, 3.876, 0.201], [6.092, 4.752, 7.081], [5.536, 1.556, 1.15], [10.869, 5.306, 5.609], [4.888, 10.562, 7.542], [4.706, 5.964, 10.818], [4.354, 3.58, 5.48], [2.256, 6.889, 10.359], [1.973, 3.764, 6.857], [9.709, 6.003, 3.359]], "Ta": [[1.544, 5.448, 5.859], [7.326, 8.611, 0.545], [3.83, 7.72, 10.85], [10.078, 2.55, 1.43], [8.552, 5.336, 10.397], [0.212, 0.34, 4.196], [3.423, 7.987, 5.976], [9.639, 8.378, 3.603], [6.45, 0.02, 6.654], [0.197, 0.793, 9.786], [7.12, 2.775, 2.107], [10.882, 9.218, 0.626], [6.623, 3.318, 8.193], [3.117, 4.474, 2.71], [8.944, 4.717, 4.697], [5.991, 0.632, 10.611], [4.584, 1.006, 2.835], [11.204, 5.833, 1.985], [5.303, 5.265, 5.397], [3.085, 2.162, 5.511], [8.695, 10.005, 8.449]]}}, "structure_relaxed_by_dft": {"cubic_cell_side_angstrom": 11.122, "positions_angstrom": {"Hf": [[2.942, 10.81, 8.467], [2.669, 9.623, 2.586], [5.637, 8.953, 8.56], [0.545, 6.241, 9.485], [5.808, 8.637, 3.654], [9.569, 1.851, 6.955]], "Nb": [[2.27, 3.02, 8.664], [10.006, 6.974, 6.699], [4.914, 4.087, 10.975]], "O": [[1.305, 9.926, 4.046], [6.103, 10.525, 4.496], [3.504, 5.896, 6.262], [8.227, 1.575, 1.3], [7.942, 0.549, 6.639], [4.512, 5.248, 3.462], [11.055, 3.926, 2.178], [1.19, 9.984, 1.179], [0.682, 6.421, 7.418], [3.752, 8.852, 4.281], [11.102, 7.8, 2.146], [6.716, 4.863, 9.673], [1.475, 1.597, 4.735], [10.765, 5.729, 0.15], [10.324, 7.92, 5.128], [10.679, 1.309, 2.706], [6.356, 1.919, 3.839], [6.921, 9.519, 6.953], [10.458, 0.447, 5.823], [7.775, 8.229, 3.932], [9.644, 5.904, 8.759], [1.842, 7.15, 5.074], [4.825, 10.024, 2.42], [4.058, 3.61, 9.154], [6.923, 0.007, 9.125], [6.999, 4.824, 4.496], [9.848, 10.113, 3.523], [10.103, 10.672, 10.753], [9.569, 8.63, 7.543], [7.749, 8.812, 9.439], [0.091, 2.159, 8.172], [3.155, 8.141, 1.219], [6.683, 10.185, 0.439], [8.543, 6.036, 6.097], [4.352, 0.349, 10.036], [5.84, 1.974, 7.146], [6.15, 2.516, 10.109], [6.217, 7.816, 1.843], [3.729, 9.157, 9.517], [3.502, 3.548, 0.937], [8.113, 6.602, 0.12], [8.653, 3.528, 2.921], [1.933, 5.667, 2.125], [1.259, 4.315, 9.459], [8.941, 8.762, 1.345], [6.178, 4.028, 1.306], [3.735, 2.556, 3.439], [5.377, 7.206, 5.055], [4.772, 7.717, 7.434], [2.975, 0.439, 2.644], [2.881, 1.467, 7.28], [8.252, 3.082, 8.126], [5.682, 7.847, 10.319], [2.65, 9.293, 6.947], [9.574, 0.38, 8.496], [11.037, 1.952, 11.119], [1.033, 10.41, 8.929], [2.043, 1.433, 9.685], [4.318, 0.875, 5.206], [2.058, 4.193, 4.379], [0.058, 8.081, 10.272], [9.299, 3.181, 5.481], [9.024, 3.778, 0.097], [6.151, 4.851, 7.109], [5.585, 1.372, 1.476], [10.814, 5.3, 5.369], [4.818, 10.592, 7.5], [4.481, 5.829, 11.111], [4.447, 3.624, 5.592], [2.42, 6.769, 9.738], [2.026, 3.735, 6.829], [9.615, 6.044, 3.184]], "Ta": [[1.568, 5.433, 5.796], [7.221, 8.363, 0.4], [3.742, 7.617, 10.705], [10.0, 2.508, 1.426], [8.519, 5.197, 10.163], [0.176, 0.259, 4.19], [3.452, 7.948, 5.955], [9.531, 8.318, 3.421], [6.05, 0.23, 6.269], [0.081, 0.759, 9.582], [7.053, 2.67, 2.303], [10.774, 9.191, 0.542], [6.446, 3.358, 8.248], [3.179, 4.255, 2.76], [8.908, 4.754, 4.571], [6.001, 0.634, 10.676], [4.776, 0.688, 3.196], [0.074, 5.805, 1.935], [5.34, 5.275, 5.428], [3.009, 2.36, 5.5], [8.384, 10.038, 8.112]]}}, "run_times": ["melt and quench on the learned potential PET-MAD-S 1.6 (with VASP's single points, to correct its pressure), 6 runs (98 to 102 atoms): 5,171 to 11,004 s each on 4 vCPUs (AMD EPYC).", "r²SCAN+rVV10 relaxation in VASP, 6 runs (98 to 102 atoms): 442 to 2,519 s each on 16 vCPUs (AMD EPYC, Intel Xeon).", "r²SCAN response to a field in VASP, 4 runs (98 to 102 atoms): 1,923 to 3,002 s each on 16 vCPUs (AMD EPYC, Intel Xeon).", "r²SCAN+rVV10 force constants in VASP, 4 runs (98 to 102 atoms): 547 to 1,105 s each on 16 vCPUs (AMD EPYC, Intel Xeon).", "r²SCAN+rVV10 elastic constants in VASP, 6 runs (98 to 102 atoms): 913 to 1,992 s each on 16 vCPUs (AMD EPYC, Intel Xeon).", "HSE06 levels in VASP, 4 runs (98 to 102 atoms): 302 to 462 s each on 16 vCPUs (AMD EPYC, Intel Xeon).", "r²SCAN optical spectrum in VASP, 4 runs (98 to 102 atoms): 603 to 1,102 s each on 16 vCPUs (AMD EPYC, Intel Xeon)."]}